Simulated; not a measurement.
{"step": "RhO2* → RhO* + O*", "face": "Rh(111)", "about": "Part of a network of reactions for the thermal atomic layer deposition of Rh on itself. The slab was cut from the crystal at rev-vdW-DF2's lattice (a = 3.811 Å), and is 6.6 Å thick, with its lowest 50% of atoms held. In rev-vdW-DF2's tests of this slab with Cl, CO and an adatom, a finer k-mesh than the energies' moved an energy of adsorption by up to 0.01 eV (0.6%), a wider cell (where the site was the same) by 0.04 eV (2.1%), and more held layers by 0.06 eV (3.0%), where the percentages are of those energies' mean size. The clean slab has no moment in rev-vdW-DF2, but r²SCAN+rVV10 has a magnetic state that is 3 meV an atom lower, which isn't used.", "method": "Plane-wave PAW DFT in our DFT code. rev-vdW-DF2 made the structures and vibrations, from starts that learned potentials proposed, and r²SCAN+rVV10, optB88-vdW and RPBE are single points on those structures. optB88-vdW is close kin to rev-vdW-DF2, so their agreement shows little, and RPBE has no dispersion, so it binds large fragments too weakly. A star marks what is adsorbed. Each fragment is alone in its cell on a clean face, where a film that grows is crowded and rough. Energies are electronic, with no zero-point energy unless they say so. The slab is Rh64, with its lowest 32 atoms held, in a cell of 1.01 nm² by 22.5 Å, with a dipole correction. Its k-mesh is 2×2 shifted for structures and 3×3 shifted for energies, which are extrapolated from a Gaussian smearing of 0.2 eV. Each energy had a search for lower electronic states. rev-vdW-DF2's also tested for a magnet, and the other methods have spin only where it found one. Wavenumbers are with the slab held still, so by the reduced mass the stretch of a bond to one of its atoms is too low, by up to about half where that atom is much the lighter. Reactants and products are each at their lowest found, and apart, from runs that aren't among those timed here. Atoms count as bonded within 1.22 times the sum of their covalent radii plus 0.1 Å, and hollows of different stacking aren't told apart.", "search": "The learned potential PET-MAD began 18 scans and 40 guesses with the bonds half made, and refined the lowest, which it also tried at 24 other places. Another learned potential climbed from 32 copies of the lowest tops. DFT tried 3 of the lowest paths, and a lower one may exist. Moves between sites and conformers are taken to be faster than the step. One calculator jumped between all these structures, which is the likely cause of any warning on its trajectory's energy.", "known_errors": ["Against 15 barriers of small molecules on Ru, Rh, Ir and NiAl, derived from measurements (three are those of functionals that match molecular beams, one of them RPBE), the mean absolute error was 0.41 eV (46% of the mean size) in rev-vdW-DF2, 0.50 (55%) in r²SCAN+rVV10, 0.35 (39%) in optB88-vdW and 0.16 (18%) in RPBE. On average rev-vdW-DF2 put the 7 from the gas 0.56 eV (77%) too low, the 5 splittings on the surface 0.29 eV (31%) too low and the 3 recombinations 0.28 eV (22%) too high. In rev-vdW-DF2, 29 differences between them of over 0.2 eV (0.87 on average) were 58% off, and 86% had the right sign. So rev-vdW-DF2 missed our pass mark (0.2 eV and 25%, with differences under 50% off and 85% right in sign). RPBE met it. Trends between faces are barely tested. No measured case had a halogen, a precursor or a large ligand, or was on Mo or a silicide.", "In all 26 whole reactions that were checked against tabulated enthalpies (of metal halides, carbonyls and RuO₄), all four methods put the way from the gaseous precursor to the film too far uphill, by a mean 1.6 to 1.9 eV a molecule (47% to 57% of the mean size). Their spread doesn't show this error, and how it's shared among the steps is unknown.", "A random 162 steps were searched again on PET-MAD alone, about three times as hard and from another seed. In rev-vdW-DF2 its top was over 0.1 eV lower (about 14% of a typical barrier) in 24, and that much higher in 11. Only 10 of the lower ones were converged saddles that lead to the products, and those were at most 0.5 eV lower.", "As a test of the program alone, VASP made r²SCAN+rVV10 single points on the same structures for 1099 steps of smaller fragments without spin. Its barriers differed from our DFT code's by a mean 0.004 eV (0.6% of their mean size), and by at most 0.03."], "outcome": "The top is a saddle that was converged on DFT's forces, with a negative curvature along its mode. DFT relaxations from its two sides gave the structures before and after it. Those could stop at 0.05 eV/Å, so either may be a shelf and no true minimum.", "top_above_the_reactants_eV": {"rev-vdW-DF2": 0.24, "r²SCAN+rVV10": 0.22, "optB88-vdW": 0.24, "RPBE": 0.22, "range": "0.02 eV, 9% of their mean size (0.02 eV without RPBE)"}, "reaction_energy_eV": {"rev-vdW-DF2": 0.13, "r²SCAN+rVV10": 0.12, "optB88-vdW": 0.12, "RPBE": 0.07, "range": "0.06 eV, 55% of their mean size (0.01 eV without RPBE)", "signs": "agree"}, "rates": {"about": "By transition-state theory, at kT/h over the highest in free energy of the top and the two sides, with no tunnelling, diffusion or count of equivalent paths. Where two fragments meet, a constant is per site, and is to be multiplied by both coverages. The adsorbate's atoms vibrate harmonically on a rigid slab, with imaginary modes and those under 50 cm⁻¹ raised to that, which understates the entropy of what is loosely bound.", "°C": [200, 300, 400], "forward": {"rev-vdW-DF2_zero_point_change_to_the_top_eV": -0.02, "rev-vdW-DF2_prefactor_over_the_top_at_300_°C_per_s": "6.9e+12", "log10_rate_constant_per_s": {"rev-vdW-DF2": [10.4, 10.9, 11.2], "r²SCAN+rVV10": [10.7, 11.1, 11.4], "optB88-vdW": [10.5, 10.9, 11.2], "RPBE": [10.6, 11.0, 11.3], "range": [0.3, 0.2, 0.2], "range_without_RPBE": [0.3, 0.2, 0.2]}}, "backward": {"rev-vdW-DF2_zero_point_change_to_the_top_eV": -0.02, "rev-vdW-DF2_prefactor_over_the_top_at_300_°C_per_s": "4.8e+12", "log10_rate_constant_per_s": {"rev-vdW-DF2": [11.6, 11.8, 12.0], "r²SCAN+rVV10": [11.8, 12.0, 12.1], "optB88-vdW": [11.7, 11.9, 12.0], "RPBE": [11.2, 11.5, 11.7], "range": [0.6, 0.5, 0.4], "range_without_RPBE": [0.2, 0.2, 0.1]}}}, "in_rev-vdW-DF2": {"apart": {"RhO2*": "Rh to 3 Rh; O to 2 Rh (×2)", "RhO*": "Rh to 3 Rh; O to 2 Rh", "O*": "O to 3 Rh"}, "along_the_path": {"before": {"eV_against_the_top_on_the_structures_mesh": -0.25, "parting_Rh1–O3_Å": 1.99, "bonded": "Rh to 3 Rh; O to 2 Rh (×2)"}, "top": {"eV_against_the_top_on_the_structures_mesh": 0.0, "parting_Rh1–O3_Å": 2.5, "bonded": "Rh to 3 Rh; O to 2 Rh; O to 3 Rh"}, "after": {"eV_against_the_top_on_the_structures_mesh": -0.03, "parting_Rh1–O3_Å": 2.96, "bonded": "Rh to 3 Rh; O to 2 Rh; O to 3 Rh"}}, "at_the_top": {"bonds_to_the_slab_Å": {"Rh1–Rh(s)": [2.44, 2.58, 2.62], "O2–Rh(s)": [2.0, 2.08], "O3–Rh(s)": [2.0, 2.02, 2.2]}, "own_bonds_Å": {"Rh1–O2": 1.95}, "bader_charge_e": -1.14, "bader_charges_e": {"Rh1": 0.42, "O2": -0.75, "O3": -0.8}, "work_function_eV": {"clean": 5.43, "with_it": 5.21}, "d_band_centre_of_the_bonded_atoms_when_clean_eV": -1.77, "largest_move_of_a_slab_atom_Å": 0.17, "wavenumbers_cm-1": "131i 101 116 186 267 344 390 463 472", "structure_Å": "Rh1 0.00 0.00 1.97; O2 -1.93 -0.04 1.65; O3 2.43 0.20 1.41; Rh(s) 1.30 1.11 0.03; Rh(s) -1.44 1.12 0.09; Rh(s) -0.02 -1.38 -0.04; Rh(s) -2.69 -1.26 0.15; Rh(s) 2.67 -1.30 0.07; Rh(s) 3.97 1.05 0.08"}}, "run_times": ["a search for a fragment's poses with the learned potential PET-MAD (67 atoms): 109 s on 16 vCPUs (AMD EPYC).", "a search for a step's saddles with the learned potential PET-MAD (67 atoms): 314 s on 16 vCPUs (AMD EPYC).", "rev-vdW-DF2 search for a saddle and its ends in our DFT code, with the learned potential PET-MAD choosing the steps, 2 runs (67 atoms): 221 to 487 s each on 16 vCPUs (AMD EPYC).", "rev-vdW-DF2 relaxation of a slab in our DFT code (64 atoms): 27 s on 16 vCPUs (AMD EPYC).", "rev-vdW-DF2 single point on a slab in our DFT code, with a search for lower electronic states, 3 runs (64 to 67 atoms): 21 to 302 s each on 16 vCPUs (AMD EPYC).", "r²SCAN+rVV10 single point on a slab in our DFT code, with a search for lower electronic states, 2 runs (64 to 67 atoms): 103 to 109 s each on 16 vCPUs (AMD EPYC).", "optB88-vdW single point on a slab in our DFT code, with a search for lower electronic states, 2 runs (64 to 67 atoms): 37 to 43 s each on 16 vCPUs (AMD EPYC).", "RPBE single point on a slab in our DFT code, with a search for lower electronic states, 2 runs (64 to 67 atoms): 26 to 30 s each on 16 vCPUs (AMD EPYC).", "searches for saddles and their ends with a learned potential, and not DFT (67 atoms): 17 s on one shared H100.", "rev-vdW-DF2 force constants of an adsorbate by finite differences in our DFT code (67 atoms): 479 s on 16 vCPUs (Intel Xeon)."]}